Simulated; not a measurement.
{"formula": "Co2TiSi", "space_group": "Fm-3m", "property": "relaxed structure and ground state", "method": {"name": "vdW-DF-cx", "program": "VASP 6.6.1", "in_general": "The crystal is relaxed with density functional theory in VASP, a plane-wave PAW code, using vdW-DF-cx, a nonlocal van der Waals functional, with spin. DFT starts from a learned potential's guess (PET-MAD or PET-OMat) where that lies near the starting structure, and from the starting structure too where the guess goes far. A few collinear magnetic orders are tried wherever a moment survives, and the relaxation keeps the starting symmetry unless such an order lowers it. All this is at 0 K, for perfectly ordered crystals, without zero-point energy, spin–orbit coupling or a Hubbard U. VASP gives the energies, forces and stresses, and our own optimiser moves the atoms and the cell, with the stress corrected for the finite cutoff.", "caveats": ["This functional's exchange is a GGA's, which makes a magnetic insulator's gap far too narrow, or closes it. In our test rev-vdW-DF2 gave NiCl₂ 1.0 eV, where HSE06 gave 4.2."]}, "notes": ["This functional's exchange is a GGA's, which makes a magnetic insulator's gap far too narrow, or closes it. In our test rev-vdW-DF2 gave NiCl₂ 1.0 eV, where HSE06 gave 4.2."], "structure": {"cell": {"a": 5.696}, "sites": [["Co", "8c", 0.25, 0.25, 0.25], ["Ti", "4a", 0, 0, 0], ["Si", "4b", 0.5, 0.5, 0.5]], "relaxed_in": "vdW-DF-cx", "starting_structure": "a calculated one from the Materials Project", "before_relaxation": {"space_group": "Fm-3m", "cell": {"a": 5.716}, "sites": [["Co", "8c", 0.25, 0.25, 0.25], ["Ti", "4a", 0, 0, 0], ["Si", "4b", 0.5, 0.5, 0.5]]}}, "values": {"volume_Å3_per_atom": 11.55, "density_g_per_cm3": 6.96, "formation_energy_eV_per_atom": -0.703, "band_gap_eV": 0.0, "magnetic_order": "ferromagnetic", "net_spin_moment_μB_per_formula_unit": 1.98, "largest_atomic_spin_moment_μB": 0.99}, "notes_on_the_results": {"notes": ["Relaxed Co₂TiSi: space group Fm-3m, 4 atoms in the primitive cell, 11.55 Å³ per atom, 6.96 g/cm³", "Neighbours: Co has 4 Ti at 2.47 Å, 4 Si at 2.47 Å and 6 Co at 2.85 Å. Ti has 8 Co at 2.47 Å and 6 Si at 2.85 Å. Si has 8 Co at 2.47 Å and 6 Ti at 2.85 Å.", "Formation energy: −0.703 eV per atom, from ferromagnetic hcp Co (space group P6_3/mmc), ω-Ti (space group P6/mmm; vdW-DF-cx puts this form 14 meV per atom lower than hcp Ti) and Si (space group Fd-3m).", "Magnetism: ferromagnetic, with a net moment of 1.98 μB per formula unit (μ₀M = 0.498 T). The moments within atomic spheres, whose radii are about 0.4 of each atom's shortest bond and so grow with it, are Co 0.99 μB.", "This is the lowest state found from eight collinear starts. On the structure relaxed from parallel spins, rougher runs with fewer k-points give the states these energies in meV per Co, by the share of Co–Co pairs that are opposed: parallel, 0; 1/6 at 2.85 Å, +33; half at 2.85 Å (0.6 μB on Co), +44; half at 2.85 Å (0.4 μB on Co), +59; 1/3 at 2.85 Å (0.5 μB on Co), +60. An order that turns over less often, as with two layers up and two down, or unevenly, as with one spin in four, lies closer to parallel spins, at +25 meV per Co with the full k-points, but isn't counted as the best other state. At least one more order whose period is longer than the shortest in its direction lies closer too, and isn't counted either. The list leaves out further states, from +61 up.", "Band gap (vdW-DF-cx): none, so it is a metal. The density of states at the Fermi level, averaged over about 0.1 eV, is 0.34 per eV per atom. Its spin polarisation is 58%, in favour of the majority spin. It is on the verge of being a half-metal, and isn't counted as one: the minority spin has a gap of 0.69 eV, with the Fermi level within 0.05 eV of its upper edge."]}, "run_times": {"this_calculation": ["VASP, vdW-DF-cx single point, 10 runs: from 21 s (4 atoms, 5×5×5 k-mesh, spin-polarised, light settings) to 3.6 min (8 atoms, 512 k-points, spin-polarised) on 16 vCPUs, summing to 18 min.", "VASP, vdW-DF-cx single point, 2 runs (16 atoms, spin-polarised): 3.3 min (128 k-points, light settings) and 5.6 min (256 k-points) on 32 vCPUs.", "The learned potential PET-OMat, finite-difference Hessian to precondition DFT's relaxation, 8 runs: from 7 s (4 atoms) to 11 s (8 atoms) on 4 vCPUs (AMD EPYC), summing to 68 s.", "VASP, vdW-DF-cx relaxation, 7 runs (spin-polarised): from 1.7 min (4 atoms, 432 k-points, 2 steps) to 25 min (8 atoms, 512 k-points, 5 steps) on 16 vCPUs, summing to 90 min.", "VASP, vdW-DF-cx relaxation (16 atoms, 128 k-points, spin-polarised, 5 steps): 16 min on 32 vCPUs (Intel Xeon).", "VASP, vdW-DF-cx single point with band energies (4 atoms, 13×13×13 k-mesh, bands at 107 k-points, spin-polarised): 2.0 min on 16 vCPUs (Intel Xeon).", "Together these used 43 vCPU-hours."]}}